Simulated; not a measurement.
{"formula": "AgScTe2", "space_group": "P2/m", "property": "spin–orbit splittings at the band edges", "method": {"name": "r²SCAN with spin–orbit coupling", "program": "dft", "known_error": "In our tests on 11 semiconductors with no atom heavier than tellurium, r²SCAN's split-off energies were typically 5% under the measured ones (in Carrier and Wei, arXiv:cond-mat/0403409), while its gaps are usually too narrow, and its spin splittings have had only one test against measurement (Sakano et al., arXiv:1205.3005)."}, "notes": ["The bands, and so the gap, were made self-consistent with spin–orbit coupling, with no atom moved.", "The crystal has an inversion, which with time reversal keeps every level twofold, so no band's spins are split.", "Coordinates of k are in the reciprocal axes of the conventional cell.", "The remaining notes are on the crystal's structure and ground state.", "r²SCAN+rVV10 puts Cu's and Ag's filled d levels too high, so such a compound's gap is typically 0.6 to 1.1 eV too narrow, and can close.", "With spin–orbit coupling a gap in r²SCAN+rVV10 is usually too narrow, so it needn't be nearer the real one than the gap without."], "caution": "Some of these results are doubtful; see the notes after them.", "structure": {"cell": {"a": 7.315, "b": 4.242, "c": 7.366, "beta": 90.44}, "sites": [["Ag", "2m", 0.3239, 0, 0.5886], ["Sc", "1a", 0, 0, 0], ["Sc", "1e", 0.5, 0.5, 0], ["Te", "2m", 0.33, 0, 0.2175], ["Te", "2n", 0.1565, 0.5, 0.7736]], "relaxed_in": "r²SCAN+rVV10", "starting_structure": "a calculated one from the Alexandria database"}, "values": {"r²SCAN_gap_without_the_coupling_eV": 0.56, "r²SCAN_gap_with_the_coupling_eV": 0.31, "valence_top_at": "Γ", "conduction_bottom_at": "zone-boundary point k = (0.5, 0.5, −0.5)", "valence_spin_splitting_meV": 0, "valence_spin_splitting_coefficient_α_eV_Å": 0, "conduction_spin_splitting_meV": 0, "conduction_spin_splitting_coefficient_α_eV_Å": 0}, "ground_state": {"method": "r²SCAN+rVV10", "program": "dft", "energy_above_hull_meV_per_atom": 43, "magnetic_order": "none"}, "notes_on_the_results": {"notes": ["Without the coupling, the valence edge at Γ has three levels within 321 meV. With it, the second pair of levels there lies 216 meV lower than the first, and the third 935 meV lower. The closest fit to one threefold level has a split-off energy of 786 meV. That doesn't count as a value, since levels so far apart may be unrelated, and fit by chance.", "Without the coupling, the conduction edge isn't a threefold level that lies clear of the other bands, so it gets no split-off energy.", "The remaining notes are on the crystal's structure and ground state.", "Another structure of this formula, one built by analogy with a form of AgScSe₂, in space group P-3m1, lies 39 meV per atom below the crystal."]}, "run_times": {"this_property": ["r²SCAN single point, 2 runs (8 atoms): 11 s (48 k-points) and 18 s (168 k-points) on 4 vCPUs (Intel Xeon).", "r²SCAN single point with band energies (8 atoms, 90 k-points, bands at 177 k-points): 9 s on 16 vCPUs (AMD EPYC).", "r²SCAN single point with band energies (8 atoms, 90 k-points, bands at 16 k-points): 11 s on 4 vCPUs (Intel Xeon).", "r²SCAN+SOC single point with band energies (8 atoms, 72 k-points, with a search for the band edges over many further k-points): 14 s on 16 vCPUs (AMD EPYC).", "Together these used 8.8 vCPU-minutes."]}}